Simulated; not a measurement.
{"formula": "NiFeF4", "space_group": "Pnc2", "property": "a calculation that gave no result", "of": {"calculation": "magnetocrystalline anisotropy", "settings": {"functional": "r2SCAN", "self-consistent": false}}, "method": {"name": "magnetocrystalline anisotropy, for the crystal as relaxed in r²SCAN+U (U = 2.4 eV on Ni and 2.5 eV on Fe)", "program": "dft"}, "notes": ["The remaining notes are on the crystal's structure and ground state.", "In our tests on five chlorides and bromides, the gap in r²SCAN with a U was up to 1.5 eV too narrow. We have tested no fluoride, whose gap may be several eV too narrow.", "r²SCAN+U can choose the wrong magnetic order, or give one to a crystal that really has none."], "structure": {"cell": {"a": 5.28, "b": 4.678, "c": 5.623}, "sites": [["Ni", "2a", 0, 0, 0], ["Fe", "2b", 0.5, 0, 0.3046], ["F", "4c", 0.1608, 0.2384, 0.2615], ["F", "4c", 0.3244, 0.7233, 0.5277]], "relaxed_in": "r²SCAN+U (U = 2.4 eV on Ni and 2.5 eV on Fe)", "starting_structure": "a calculated one from the Alexandria database"}, "ground_state": {"method": "r²SCAN+U", "program": "dft", "energy_above_hull_meV_per_atom": 19, "magnetic_order": "antiferromagnetic"}, "notes_on_the_results": {"notes": ["The anisotropy is not settled, since the spins' response to spin–orbit coupling comes out unstable. An unstable response may be the method's fault, or the calculated collinear order may be no minimum.", "The remaining notes are on the crystal's structure and ground state.", "Another structure of this formula, one built by analogy with a form of NaMnF₄, in space group P2_1/c, lies 18 meV per atom below the crystal."]}, "run_times": {"this_calculation": ["r²SCAN single point with force-theorem magnetic anisotropy, stopped by an error, 3 runs (12 atoms, 90 k-points, spin-polarised): 43 to 53 s each on 16 vCPUs (AMD EPYC), summing to 2.4 min."]}}